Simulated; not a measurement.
{"formula": "RbLiLaBr5", "space_group": "C2/c", "property": "effective masses", "method": {"name": "r²SCAN+rVV10 without spin–orbit coupling or phonons, as the bare bands' conductivity masses, averaged over each edge's carriers at 300 K", "program": "The DFT code and BoltzTraP2 26.3.1"}, "notes": ["A carrier's mass is the harmonic mean over directions.", "The distance to the next band is the least at one k-point, among the states within 0.1 eV of the edge.", "A density-of-states mass gives the effective density of states at 300 K, and can lie under the conductivity mass where a band isn't parabolic.", "Values are capped at 50 mₑ. A heavier mass is only rough, and the interpolation's noise can make it far too light.", "Coordinates of k are in the reciprocal axes of the conventional cell.", "The remaining notes are on the crystal's structure and ground state.", "The gap of a halide in r²SCAN+rVV10 is typically 25 to 35% too narrow, by our tests."], "caution": "Some of these results are doubtful; see the notes after them.", "structure": {"cell": {"a": 9.221, "b": 12.817, "c": 10.484, "beta": 110.55}, "sites": [["Rb", "4e", 0, 0.3652, 0.25], ["Li", "4e", 0, 0.6869, 0.25], ["La", "4a", 0, 0, 0], ["Br", "4e", 0, 0.1019, 0.25], ["Br", "8f", 0.1245, 0.2012, 0.6221], ["Br", "8f", 0.1814, 0.4258, 0.9451]], "relaxed_in": "r²SCAN+rVV10", "starting_structure": "a calculated one from the Alexandria database"}, "values": {"electron_mass_mₑ": "over 50", "electron_masses_by_direction_mₑ": {"along c": 29, "normal to the bc plane": "over 50", "along b": "over 50"}, "electron_density_of_states_mass_mₑ": 40, "effective_density_of_conduction_states_at_300_K_per_cm3": 6.4e+21, "conduction_bottom_at": "zone-boundary point k = (0, 1, 0)", "distance_to_the_next_conduction_band_eV": 0.0, "hole_mass_mₑ": 6.3, "hole_masses_by_direction_mₑ": {"at 11° from a": 5.7, "along b": 5.7, "at 11° from the normal to the ab plane": 7.9}, "hole_density_of_states_mass_mₑ": 7.6, "effective_density_of_valence_states_at_300_K_per_cm3": 5.3e+20, "valence_top_at": "near k = (0, 0.22, 0)", "distance_to_the_next_valence_band_eV": 0.0}, "ground_state": {"method": "r²SCAN+rVV10", "program": "dft", "energy_above_hull_meV_per_atom": 83, "magnetic_order": "none"}, "notes_on_the_results": {"notes": ["The conduction band comes within 0.02 eV of its bottom at a point near k = (0, 0.22, 0) too.", "Electrons, whose edge lies at the zone-boundary point k = (0, 1, 0): 28.9 mₑ along c, 1400 normal to the bc plane and 1500 along b, with a harmonic mean of 84. Their band comes within 0.02 eV of that edge at a point near k = (0, 0.22, 0), where the gap counts as direct. Their density-of-states mass, with all bands and valleys, is 40.3 mₑ. At the edge's own wavevector, the next band lies 0.02 eV higher. Among the states within 0.1 eV of the edge, that vertical distance falls to zero.", "With spin–orbit coupling the conduction bottom is at Γ, so the electrons' masses may differ from these.", "With spin–orbit coupling the valence top is at Γ, so the holes' masses may differ from these."], "on_the_method": {"known_error": "We have no test on bands as narrow as its electrons' and holes', whose masses depend strongly on the functional, and whose real carriers often hop as small polarons."}}, "run_times": {"this_property": ["r²SCAN+rVV10 single point with band energies, 5 runs (16 atoms, 18 k-points): from 13 s (bands at 230 k-points) to 39 s (bands at 259 k-points) on 16 vCPUs, summing to 1.7 min.", "r²SCAN+rVV10 single point with band energies (16 atoms, 18 k-points, bands at 1 k-point): 10 s on 4 vCPUs (Intel Xeon).", "BoltzTraP2, band interpolation and Boltzmann transport (16 atoms, 27 bands, 486 irreducible k-points): 8 s on 4 vCPUs (AMD EPYC).", "Together these used 28 vCPU-minutes."]}}